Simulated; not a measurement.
{"formula": "Mn3Co20B6", "space_group": "Fm-3m", "property": "surface energy and work function", "of": {"face": "(1 0 0)", "terminations": ["B, with 2 Mn at 0.21 Å beneath it as cut", "4 Co, with 4 Co at 0.59 Å and MnCo4B4 at 1.80 Å beneath it as cut"]}, "method": {"name": "r²SCAN on a slab", "program": "dft", "known_error": "In our r²SCAN tests on four faces of Fe and Ni, work functions were 0.25 to 1.0 eV too low, and Fe's mean surface energy matched measurement; other magnets' are untested."}, "notes": ["The slab was started in the crystal's magnetic order, and no other was tried at the face.", "The surface stress is rough: in our test on one face of a metal, it went from 0.8 to 1.9 N/m with the mesh and the thickness.", "The moments are sizes, for each element's outermost atoms, however deep those lie. Each is within a sphere whose radius is about 0.4 of its atom's shortest bond, so a change in that bond at the face changes the value by that alone.", "The cut breaks 36.7 Co–Co (2.27 to 2.58 Å), 29.4 Mn–Co (2.41 to 2.85 Å), 14.7 Co–B (2.07 to 2.09 Å) and 1.8 Mn–B (2.82 Å) bonds per nm², for the two new faces together.", "The slab's two sides differ, so its energy and stress are their means, and any pair of numbers is in the order of the terminations.", "The slab is bare and stoichiometric. A learned potential (PET-OMat) chose its cut and starting positions, from which r²SCAN relaxed it, with its middle held. A reconstruction may have been missed, and no other thickness was tried.", "The remaining notes are on the crystal's structure and ground state.", "r²SCAN puts the magnetic metals Cr, Fe and Co too low in energy beside many of their compounds, so one that has been made can seem unstable, most of all where that element is among its competing phases.", "r²SCAN can give a metal moments that are too large, or that the real one lacks, and can choose the wrong order."], "values": {"mean_surface_energy_J_per_m2": 2.62, "work_function_eV": [4.12, 4.56], "mean_tensile_surface_stress_averaged_over_directions_N_per_m": 1.2, "outer_atoms_move_out_from_slab_middle_A": [{"B": -0.49}, {"Co": -0.08}], "moment_within_spheres_of_topmost_atoms_μB": [{"Mn": 3.85, "Co": 1.51}, {"Mn": 3.34, "Co": 1.91}], "their_moment_within_spheres_in_the_crystal_μB": [{"Mn": 3.45, "Co": 1.63}, {"Mn": 3.47, "Co": 1.63}]}, "structure": {"cell": {"a": 10.435}, "sites": [["Mn", "4a", 0, 0, 0], ["Mn", "8c", 0.25, 0.25, 0.25], ["Co", "32f", 0.3833, 0.3833, 0.3833], ["Co", "48h", 0, 0.173, 0.173], ["B", "24e", 0.2702, 0, 0]], "relaxed_in": "r²SCAN", "starting_structure": "a calculated one from the Materials Project", "slab": {"atoms": 58, "thickness_A": 10.4, "surface_cell": {"a": 7.38, "b": 7.38, "gamma": 90.0}}}, "ground_state": {"method": "r²SCAN", "program": "dft", "energy_above_hull_meV_per_atom": 44, "magnetic_order": "ferromagnetic"}, "notes_on_the_results": {"notes": ["Another cut of this face gives 2.63 J/m²."]}, "run_times": {"this_property": ["The learned potential PET-OMat, first guess at the structure, which DFT may not use (29 atoms): 9 s on 4 vCPUs (AMD EPYC).", "The learned potential PET-OMat, screening and relaxations of candidate slabs, 3 runs (at most 96 atoms): from 40 s (1 face) to 59 s (3 faces) on 16 vCPUs, summing to 2.4 min.", "r²SCAN relaxation in a fixed cell, 2 runs (spin-polarised, cell with vacuum): 7 s (58 atoms, 25 k-points, 5 steps) and 13 s (87 atoms, 20 k-points, 6 steps) on one H100 GPU.", "r²SCAN single point, 3 runs (spin-polarised): from 7 s (58 atoms, 64 k-points, cell with vacuum) to 14 s (87 atoms, 48 k-points, cell with vacuum) on one H100 GPU, summing to 29 s.", "r²SCAN single point (29 atoms, 704 k-points, spin-polarised): 1.7 min on 16 vCPUs (AMD EPYC).", "r²SCAN relaxation in a fixed cell, 3 runs (58 atoms, 25 k-points, spin-polarised, cell with vacuum): from 89 s (5 steps) to 2.3 min (7 steps) on 16 vCPUs (AMD EPYC), summing to 5.4 min.", "r²SCAN single point, 4 runs (spin-polarised): from 1.9 min (58 atoms, 64 k-points, cell with vacuum) to 3.2 min (29 atoms, 832 k-points) on 16 vCPUs (AMD EPYC), summing to 11 min.", "Together these used 5.6 vCPU-hours and 49 s of an H100.", "These runs were for 5 cuts of its faces together."]}}